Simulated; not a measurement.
{"formula": "SrLa3Ni2O8", "space_group": "Amm2", "property": "band gap and magnetic moments under pressure", "method": {"name": "r²SCAN+U (U = 2.4 eV on Ni), from cells of slightly less and more volume with the shape and atoms relaxed, at 0 K", "program": "dft", "known_error": "In our tests of r²SCAN on nine mostly stiff crystals without moments, the gap's dE/d ln V was on average 1.0 eV from the measured one and its dE/dP 7 meV per GPa, though a soft crystal's error per GPa can be many times that, and those tests say nothing of a magnet's slopes."}, "notes": ["The remaining notes are on the crystal's structure and ground state.", "In our tests on oxides of divalent Mn or Ni, the gap in r²SCAN with a U was mostly too narrow, by up to 1.8 eV.", "r²SCAN+U can choose the wrong magnetic order, or give one to a crystal that really has none."], "caution": "Some of these results are doubtful; see the notes after them.", "structure": {"cell": {"a": 5.407, "b": 5.395, "c": 12.693}, "sites": [["Sr", "2a", 0, 0, 0], ["La", "2a", 0, 0, 0.2788], ["La", "2b", 0.5, 0, 0.5038], ["La", "2b", 0.5, 0, 0.7817], ["Ni", "2a", 0, 0, 0.6381], ["Ni", "2b", 0.5, 0, 0.1363], ["O", "2a", 0, 0, 0.4677], ["O", "2a", 0, 0, 0.8055], ["O", "2b", 0.5, 0, 0.3199], ["O", "2b", 0.5, 0, 0.9667], ["O", "8f", 0.2581, 0.2473, 0.1441]], "relaxed_in": "r²SCAN+U (U = 2.4 eV on Ni)", "starting_structure": "a calculated one from the Alexandria database"}, "values": {"gap_slope_with_pressure_meV_per_GPa": -2.0, "gap_slope_with_log_volume_eV": 0.31, "least_direct_gap_slope_with_log_volume_eV": -0.13, "log_moment_slope_with_log_volume": 0.35, "hydrostatic_bulk_modulus_GPa": 156}, "ground_state": {"method": "r²SCAN+U", "program": "dft", "energy_above_hull_meV_per_atom": 0, "band_gap_eV": 0.58, "magnetic_order": "ferromagnetic", "kind_of_order_is_decided_in_this_method": false}, "notes_on_the_results": {"notes": ["With 2% less and more volume (steps of 0.02 in ln V), and the shape and atoms relaxed, in the same magnetic order, the pressure changes by +3.27 and −2.98 GPa, which is a bulk modulus of 156 GPa. Each 1% of volume changes a by 0.35%, b by 0.34% and c by 0.31%.", "The r²SCAN+U gap changes by −7 meV when squeezed and by +5 meV when stretched, so dE/d ln V is 0.31 eV and dE/dP is −2.0 meV per GPa.", "The least direct gap changes by +1 meV when squeezed and by −4 meV when stretched, so its dE/d ln V is −0.13 eV and its dE/dP is 0.8 meV per GPa. The two sides differ, so that slope is rough.", "The integral of the spin density's size, which is 0.24 μB per atom, changes by −0.67% when squeezed and by +0.71% when stretched, so d ln m/d ln V is 0.35. The net moment doesn't change.", "A slope of under 1 eV in the volume is within the method's error, so even its sign is unsure.", "The remaining notes are on the crystal's structure and ground state.", "The magnetic order is undecided, since the lowest states are too close to rank with confidence."]}, "run_times": {"this_property": ["r²SCAN+U relaxation in a fixed cell, 6 runs (14 atoms, 200 k-points, spin-polarised): from 28 s (3 steps) to 52 s (6 steps) on 16 vCPUs (AMD EPYC), summing to 3.6 min.", "r²SCAN+U single point with band energies, 3 runs (14 atoms, 200 k-points, bands at 49 k-points, spin-polarised): 18 to 21 s each on 16 vCPUs (AMD EPYC), summing to 59 s.", "Together these used 74 vCPU-minutes."]}}